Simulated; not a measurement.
{"formula": "PuO3", "space_group": "Pm-3m", "property": "Bader charges", "method": {"name": "r²SCAN+U (U = 1 eV on Pu), with Bader's analysis of the density", "program": "our DFT code", "known_error": "In our tests on over 100 crystals, our DFT code's and VASP's mean charges of an element differed by 0.01 e in the median, and by about 0.3 e at most, in perchlorates, where our DFT code's match a calculation with all the electrons."}, "notes": ["A Bader charge is not an oxidation state: in a salt it's usually smaller, and in an alloy it also counts how the atoms share the space.", "Our own script averages the atoms' charges, and gives any maximum of the density on a bond between two like atoms of a non-metal or metalloid to those atoms.", "The values leave out spin–orbit coupling.", "The remaining notes are on the crystal's structure and ground state.", "An order of f orbitals can distort a crystal far more here than it really does.", "With spin–orbit coupling a gap in r²SCAN+U is usually too narrow, so it needn't be nearer the real one than the gap without.", "r²SCAN+U can choose the wrong magnetic order, or give one to a crystal that really has none."], "caution": "The crystal's structure or ground state is in some doubt; see the notes after the results.", "values": {"mean_charges_e": {"Pu": 2.79, "O": -0.93}, "mean_basin_volumes_Å3": {"Pu": 14.1, "O": 16.6}}, "structure": {"cell": {"a": 4.091}, "sites": [["Pu", "1a", 0, 0, 0], ["O", "3d", 0.5, 0, 0]], "relaxed_in": "r²SCAN+U (U = 1 eV on Pu)", "starting_structure": "a guess, made by putting other elements into another crystal's structure, and relaxing or resizing it with learned potentials"}, "ground_state": {"method": "r²SCAN+U", "program": "our DFT code", "energy_above_hull_meV_per_atom": 343, "magnetic_order": "antiferromagnetic"}, "notes_on_the_results": {"notes": ["The basins leave out 7% of the cell, where the density is under 0.001 electrons per bohr³.", "The remaining notes are on the crystal's structure and ground state.", "The ground state's moments on plutonium are the spins alone, without the orbital moments that spin–orbit coupling brings. The real moments on plutonium, and their order, may be quite different, or they may vanish.", "An order of the f orbitals strains the crystal by up to 1.5%, which is averaged out in the structure that is given."]}, "run_times": {"this_property": ["Our DFT code, r²SCAN+U single point with Bader charges (8 atoms, 1,536 k-points, spin-polarised): 2.6 min on 16 vCPUs (Intel Xeon)."]}}